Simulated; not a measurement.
{"formula": "C3H9Cl3GaSb", "space_group": "Pnma", "property": "orbital make-up of the electronic states", "method": {"name": "r²SCAN+rVV10, with Löwdin's projections of the states", "program": "our DFT code", "known_error": "In our tests on 61 crystals, our DFT code and VASP agreed within 0.05 eV on a centre and 1 point on a share nine times in ten, but another choice of orbitals often changes a share by 10 to 60% of itself, and typically moves a centre by 0.1 eV, or by 0.3 for an early metal's d and 0.7 for a metal's p."}, "notes": ["Our DFT code projects the states on free atoms' orbitals, made orthogonal by Löwdin's method, and our own script averages over energy, so counts and shares are approximate.", "A shell's centre is the mean energy of the middle 80% of its filled states, over all its element's atoms, and its marks are the means around their 10% and 90% points. Its count includes its share of the bonds, so a formally empty shell has one too.", "The shares of the highest filled and the lowest empty state are means over any states that are degenerate with them. Those within 0.3 eV can differ, since a flatter band nearby can outweigh that state.", "The rest of the states lies in shells that aren't named, such as most elements' outer s, or in no orbital, as between the atoms.", "These states are calculated without spin–orbit coupling, which would split Sb 5p.", "The remaining notes are on the crystal's structure and ground state.", "In a crystal of molecules, the gap in r²SCAN+rVV10 was typically 35 to 45% narrower than by G₀W₀ in our tests."], "values": {"filled_shells": {"Ga 4s": {"electrons_per_atom": 0.9, "centre_eV": -6.88, "lower_mark_eV": -14.5, "upper_mark_eV": -3.2}, "Ga 4p": {"electrons_per_atom": 1.6, "centre_eV": null, "lower_mark_eV": null, "upper_mark_eV": -1.3}, "Sb 5s": {"electrons_per_atom": 1.3, "centre_eV": -8.24, "lower_mark_eV": -12.5, "upper_mark_eV": -5.6}, "Sb 5p": {"electrons_per_atom": 2.6, "centre_eV": null, "lower_mark_eV": null, "upper_mark_eV": -0.2}, "C 2p": {"electrons_per_atom": 3.6, "centre_eV": -3.35, "lower_mark_eV": -5.0, "upper_mark_eV": -1.2}, "H 1s": {"electrons_per_atom": 0.7, "centre_eV": -5.25, "lower_mark_eV": -11.4, "upper_mark_eV": -2.6}, "Cl 3p": {"electrons_per_atom": 5.5, "centre_eV": -1.39, "lower_mark_eV": -3.5, "upper_mark_eV": -0.5}}, "shares_within_0.3_eV_of_the_valence_band_top_percent": {"Cl 3p": 46, "Sb 5p": 27, "C 2p": 13, "Ga 4p": 4, "H 1s": 4, "Sb 5s": 2, "Ga 4s": 2, "the rest": 2}, "shares_within_0.3_eV_of_the_conduction_band_bottom_percent": {"Ga 4s": 36, "Cl 3p": 19, "Sb 5s": 10, "C 2p": 9, "Sb 5p": 6, "H 1s": 4, "Ga 4p": 3, "the rest": 14}, "shares_of_the_highest_filled_state_percent": {"Cl 3p": 46, "Sb 5p": 27, "C 2p": 13, "Ga 4p": 4, "H 1s": 3, "Sb 5s": 2, "Ga 4s": 2, "the rest": 2}, "shares_of_the_lowest_empty_state_percent": {"Ga 4s": 35, "Cl 3p": 17, "Sb 5s": 11, "C 2p": 9, "H 1s": 6, "Sb 5p": 3, "Ga 4p": 2, "the rest": 17}}, "structure": {"cell": {"a": 15.304, "b": 9.827, "c": 6.343}, "sites": [["Ga", "4c", 0.0307, 0.25, 0.0154], ["Sb", "4c", 0.3728, 0.25, 0.3256], ["C", "4c", 0.272, 0.25, 0.5555], ["C", "8d", 0.1535, 0.5825, 0.6256], ["H", "4c", 0.2092, 0.25, 0.4747], ["H", "8d", 0.105, 0.5822, 0.5004], ["H", "8d", 0.149, 0.4887, 0.7155], ["H", "8d", 0.2191, 0.5961, 0.5621], ["H", "8d", 0.2211, 0.6591, 0.152], ["Cl", "4c", 0.0302, 0.25, 0.6715], ["Cl", "8d", 0.1014, 0.071, 0.1342]], "relaxed_in": "r²SCAN+rVV10", "starting_structure": "a measured one from the Crystallography Open Database"}, "ground_state": {"method": "r²SCAN+rVV10", "program": "our DFT code", "energy_above_hull_meV_per_atom": 50, "magnetic_order": "none"}, "notes_on_the_results": {"notes": ["Part of Ga 4p lies far down, among the s bands, which pull its lower mark down to −14.3 eV, and can pull its centre too, which comes out at −5.58 eV, so neither is given as a value.", "Part of Sb 5p lies far down, among the s bands, which pull its lower mark down to −9.2 eV, and can pull its centre too, which comes out at −2.27 eV, so neither is given as a value.", "Energies are from the valence-band top, and states are counted down to −12 eV, or −17 for Ga 4s, Ga 4p, Sb 5s, Sb 5p, C 2p and Cl 3p. A shell may have gaps between its marks, so its centre is a mean and needn't be a level. Weight in a distant band can pull a mark far out, and the centre too."]}, "run_times": {"this_property": ["Our DFT code, r²SCAN+rVV10 single point with density of states (68 atoms, 36 k-points, 216-point k-mesh for the density of states): 4.1 min on 16 vCPUs (Intel Xeon)."]}}